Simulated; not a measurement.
{"title": "Diffusion of Co through NbSi₂, by Nb vacancies", "series": ["Co in silicides, on a metal's site", "Guests in NbSi₂, on the Nb site"], "method": "Plane-wave PAW DFT in our DFT code, in a neutral periodic cell of the ideal crystal, of fixed size, at 0 K, with no zero-point energy or spin–orbit coupling. The learned potentials PET-MAD-S 1.6 and PET-OMat-S 1.0 proposed starting structures, and give none of the values. r²SCAN relaxed them with quicker settings: a 2×2×2 k-mesh, a smearing of 0.2 eV, coarser grids, larger cores for a host's late metals, and plane waves that fade out around 390 eV. r²SCAN's energies are single points at those structures, on a 5×5×5 mesh (interpolated from a coarser one) with that cutoff at 510 eV and a search for lower electronic and magnetic states, and are extrapolated from a smearing of 0.1 eV to none. PBEsol, RPBE and optB86b-vdW gave single points on the coarse mesh, with spin only where r²SCAN has moments and with those structures stretched to each one's own lattice, and take r²SCAN's correction for the mesh.", "search": "As the barrier was high, each potential led a search of its own. In the one that is kept, the potential found 20 forms and tried 87 paths between them. Over both, r²SCAN made 48 relaxations, screened the saddles that could matter by single points, and made 33 climbing-image elastic bands, from bent starts. No saddle's vibrations were calculated. The search allows one vacancy, within 5.9 Å of the guest, and at most one host atom on a wrong site, so it leaves out clusters of vacancies. This is diffusion through the perfect lattice, while in a real film grain boundaries are often much faster.", "definitions": "The migration barrier is the highest saddle of the lowest path found on which the guest can travel without end, over the defect's lowest form. The pair has to travel as a whole, so the vacancy must also get round the guest, or leave it and come back. A binding energy is positive where the two attract. The activation energies are the highest saddle over the lone guest on its site, with and without the cost of making the vacancy, and hold at low temperature while few guests are paired. But where a vacancy costs less than the binding energy, most guests on these sites are paired in equilibrium, so the one with equilibrium vacancies counts from the pair, and equals the migration barrier. Clusters aren't allowed for. A guest that prefers another sort of site has to pay that difference too. A removed host atom goes to a reservoir at either of two limits. Each is where the host meets that pure element (body-centred cubic Nb; diamond-cubic Si) or, if that comes first, where the other element's vacancies cost nothing. Each method has its own limits, which are named as in r²SCAN. These are outer bounds, which ignore antisites, the host's other compounds and any that the guest would form. A relaxation volume is by how much the defect would swell the crystal at a fixed shape (which the bulk modulus also assumes), and directions are on the conventional cell's three axes.", "known_errors": "Against measurements, the main method's activation energies with equilibrium vacancies, taken at a pure element's chemical potential or midway between the two and not at these records' narrower limits, were 51% off on average (2.25 eV, and at worst 101% too high, for Mo in MoSi₂) for 10 cases in TiC, ZrC, NbC, NiAl, MoSi₂, TiSi₂, CoSi₂ and TiN, and 9 were too high. That misses our mark for the values. The other functionals erred alike. The cell's size and the search's limits explain a part. The rest, which wasn't tested, is probably that real samples are off stoichiometry, and diffuse by clusters of defects or along boundaries. So diffusion in a real film may be many decades faster. The barrier wasn't checked apart from the other terms. In tests, a final mesh 1.6 times as dense moved 9 barriers by 0.01 eV on average (0.4% of their size, and 0.03 eV at most), and 21 vacancies' formation energies by 0.03 eV on average (1.4% of their size, and 0.13 eV at most). Cells of twice the size moved 14 barriers by 0.09 eV on average (3.0% of their size, and 0.39 eV at most), and 12 vacancies' formation energies by 0.07 eV on average (2.3% of their size, and 0.29 eV at most). VASP in our DFT code's place moved 7 barriers by 0.01 eV on average (0.3% of their size, and 0.02 eV at most), and 4 vacancies' formation energies by 0.01 eV on average (0.3% of their size, and 0.02 eV at most). The search can miss a lower path or form. Of 53 routes that a test searched again, twice as hard and with other potentials, 4 ended with a saddle or a resting form over 0.1 eV lower, and 2 with one that much higher, by up to 23% of the barrier. Binding energies are less sure in proportion. The denser mesh moved 7 of them by 0.03 eV on average (9% of their size, and 0.06 eV at most), and the larger cells moved 10 by 0.04 eV (10%, and 0.14 eV at most).", "doubts": ["Some of these results are doubtful; see the notes after them."], "host": {"name": "NbSi₂", "structure": "CrSi₂ type", "space_group": "P6_222 (180)", "r²SCAN lattice constants, Å": [4.795, 4.795, 6.582], "r²SCAN bulk modulus, GPa": 185, "supercell": "162 sites, at least 13.16 Å from their images", "formation energy, eV per atom": {"r²SCAN": -0.53, "PBEsol": -0.66, "RPBE": -0.53, "optB86b-vdW": -0.53}, "r²SCAN mean Bader charges, e": {"Nb": 0.9, "Si": -0.45}, "r²SCAN chemical potentials, in eV from the pure elements'": {"Nb-rich": {"Nb": 0.0, "Si": -0.8}, "Si-rich": {"Nb": -1.6, "Si": 0.0}}}, "values": {"migration barrier, eV": {"r²SCAN": 4.67, "PBEsol": 4.72, "RPBE": 4.45, "optB86b-vdW": 4.51}, "vacancy's formation energy, eV": {"against pure Nb": {"r²SCAN": 3.97, "PBEsol": 3.84, "RPBE": 3.58, "optB86b-vdW": 3.65}, "Nb-rich": {"r²SCAN": 3.97, "PBEsol": 3.84, "RPBE": 3.58, "optB86b-vdW": 3.65}, "Si-rich": {"r²SCAN": 2.36, "PBEsol": 1.87, "RPBE": 2.0, "optB86b-vdW": 2.05}}, "activation energy with equilibrium vacancies, eV": {"Nb-rich": {"r²SCAN": 8.36, "PBEsol": 8.3, "RPBE": 7.79, "optB86b-vdW": 7.9}, "Si-rich": {"r²SCAN": 6.76, "PBEsol": 6.32, "RPBE": 6.21, "optB86b-vdW": 6.31}}, "binding energy of the lowest pair, eV": {"r²SCAN": 0.27, "PBEsol": 0.27, "RPBE": 0.24, "optB86b-vdW": 0.26}, "activation energy at a fixed concentration of vacancies, eV": {"r²SCAN": 4.4, "PBEsol": 4.46, "RPBE": 4.21, "optB86b-vdW": 4.25}, "r²SCAN binding energy of a pair 4.7 Å apart, partly with the quicker settings, eV": 0.01, "the path's highest hop that moves the guest": {"in which": "the guest moves 2.21 Å and an atom of Si moves 1.39 Å", "its top over the lowest pair, eV": {"r²SCAN": 4.05, "PBEsol": 4.52, "RPBE": 4.11, "optB86b-vdW": 4.16}}, "directions": "That barrier is for travel in all three dimensions.", "agreement": "r²SCAN, PBEsol, RPBE and optB86b-vdW put the migration barrier from 4.45 to 4.72 eV, a spread of 6% of r²SCAN's value."}, "rates": {"about": "Each is log₁₀ of a rate in s⁻¹, as ν exp(−E/kT) with that functional's energy. ν is 4.8 THz, the frequency in a sine-shaped well of the limiting hop's r²SCAN height, length and mass. That leaves out the entropy and the number of equivalent hops, which can add two or more decades, and an error of 0.1 eV is 0.75 decades at 400 °C.", "one pair's passages over the highest saddle": {"100 °C": {"r²SCAN": -50.4, "PBEsol": -51.1, "RPBE": -47.4, "optB86b-vdW": -48.3}, "400 °C": {"r²SCAN": -22.3, "PBEsol": -22.7, "RPBE": -20.7, "optB86b-vdW": -21.1}, "800 °C": {"r²SCAN": -9.3, "PBEsol": -9.5, "RPBE": -8.2, "optB86b-vdW": -8.5}}}, "the lowest form, in r²SCAN": {"form": "The guest is on a site of Nb, 0.13 Å from its centre. Empty site: Nb (3.2 Å from the guest).", "guest's nearest atoms' distances, Å": {"Si": [2.49, 2.53, 2.54, 2.58, 2.6, 2.61, 2.62, 2.75, 2.79, 3.04], "Nb": [3.17]}, "guest's Bader charge, e": -0.14, "guest's Bader volume, Å³": 12.8, "guest's moment, μB": 0.23, "relaxation volume, Å³": -12.9, "atoms around the guest (x y z from it, Å)": "Si 1.17 0.51 2.14; Si -1.23 -0.68 2.11; Si -1.23 0.50 -2.17; Si 1.15 -0.76 -2.18; Si -0.10 2.60 0.04; Si 2.32 1.19 -0.03; Si -2.29 1.28 0.08; Si 2.34 -1.45 -0.01; Si -2.38 -1.44 -0.04; Si -0.03 -3.04 -0.02; Nb 1.18 1.95 -2.21; Nb 1.16 -2.19 2.17; Nb -1.21 -2.20 -2.21"}, "the highest saddle, in r²SCAN": {"on a hop in which": "an atom of Nb moves 3.27 Å", "guest's nearest atoms' distances, Å": {"Si": [2.43, 2.46, 2.46, 2.49, 2.54, 2.56, 2.66, 2.8, 2.9], "Nb": [3.01]}, "guest's Bader charge, e": -0.19, "guest's Bader volume, Å³": 12.5, "guest's moment, μB": 0.0, "relaxation volume, Å³": -4.5, "atoms around the guest (x y z from it, Å)": "Si -2.16 1.07 -0.30; Si 1.05 -0.38 -2.19; Si 2.22 -1.06 -0.01; Si -1.39 -0.24 2.06; Si 1.07 0.85 2.14; Si -0.15 -2.55 -0.03; Si 2.13 1.58 -0.03; Si -1.20 0.86 -2.38; Si -2.61 -1.25 -0.05; Nb 1.03 -1.79 2.19; Nb -1.36 -1.82 -2.25; Si -0.31 3.25 -0.01; Nb 1.01 2.36 -2.22"}, "path": {"about": "Energies here are r²SCAN's with the quicker settings, over form A, which is the lowest with the final ones. These hops can be repeated without end, and each round advances the guest by 2.4 Å along [0 1 0] on average.", "forms": {"A": {"energy, eV": 0.0, "form": "The guest is on a site of Nb, 0.13 Å from its centre. Empty site: Nb (3.2 Å from the guest)."}, "B": {"energy, eV": 0.24, "form": "The guest is on a site of Nb, 0.11 Å from its centre. Empty site: Nb (4.9 Å from the guest)."}, "C": {"energy, eV": 2.49, "form": "The guest lies off the sites, 1.67 Å from the nearest. Empty sites: Nb (2.6 Å from the guest), Nb (4.2 Å from the guest)."}, "D": {"energy, eV": 2.49, "form": "The guest lies off the sites, 1.28 Å from the nearest. Empty or shared sites: Si (1.3 Å from the guest), Nb (2.4 Å from the guest), Nb (4.0 Å from the guest). An atom of Si lies off the sites, 2.2 Å from the guest."}}, "hops": [{"from": "A", "to": "A", "in which": "the guest moves 3.08 Å", "top, eV": 2.21}, {"from": "A", "to": "B", "in which": "an atom of Nb moves 3.27 Å", "top, eV": 4.7}, {"from": "B", "to": "C", "in which": "the guest moves 2.65 Å", "top, eV": 2.98}, {"from": "C", "to": "D", "in which": "the guest moves 2.21 Å and an atom of Si moves 1.39 Å", "top, eV": 4.06}, {"from": "D", "to": "B", "in which": "the guest moves 2.39 Å", "top, eV": 2.83}, {"from": "B", "to": "A", "in which": "an atom of Nb moves 3.27 Å", "top, eV": 4.7}]}, "notes_on_the_results": {"doubts": ["A host atom's hop limits the path, and atoms can take wrong sites well under its top. Cycles with two host atoms on wrong sites weren't tried, so the barrier is an upper bound."]}, "run_times": ["r²SCAN relaxation of the perfect supercell, in our DFT code (162 atoms): 75 s on 16 vCPUs (AMD EPYC).", "r²SCAN single points at the full cutoff, on the fine mesh with a search for lower electronic states, and on the coarse mesh, in our DFT code, 7 runs (161 to 162 atoms): 35 to 56 s each on one H100.", "single points in PBEsol, RPBE, optB86b-vdW, in our DFT code, 4 runs (161 to 162 atoms): 11 to 109 s each on one H100.", "relaxations of a reference crystal or molecule in each functional, in our DFT code, 8 runs (1 to 9 atoms): 6 to 70 s each on 8 vCPUs (AMD EPYC, AMD EPYC 9755).", "a search for forms and paths with the learned potential PET-OMat-S 1.0, which only proposes structures (161 atoms): 1,650 s on 8 vCPUs (AMD EPYC).", "a stretch of the search for the lowest path, which is many r²SCAN relaxations and elastic bands, in our DFT code, 2 runs (161 atoms): 2,330 to 2,602 s each on one H100.", "a search for forms and paths with the learned potential PET-MAD-S 1.6, which only proposes structures (161 atoms): 2,264 s on 8 vCPUs (Intel Xeon).", "a search for single sites' forms with the learned potential PET-OMat-S 1.0, which only proposes structures, 2 runs (161 to 162 atoms): 70 to 411 s each on 4 vCPUs (AMD EPYC, Intel Xeon).", "r²SCAN relaxations of one site, in our DFT code, 2 runs (161 to 162 atoms): 396 to 591 s each on 8 vCPUs (AMD EPYC, AMD EPYC 9755)."]}